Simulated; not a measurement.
{"formula": "Sr2Ir3CuSn4", "space_group": "P-4m2", "property": "relaxed structure and formation energy", "method": {"name": "r²SCAN", "program": "our DFT code", "known_error": "On alloys and other crystals with few anions or none in our tests, it missed measured formation enthalpies by 0.05 eV per atom and volumes by 1.5% on average. Its competing phases and elements may have used any of our builds. Put on one zero, their energies agreed within 0.13 meV per atom in nine of ten, but about one magnetic run in fifty ended in another state."}, "notes": ["A learned potential took the relaxation's first steps, and DFT finished it. No distortion of lower symmetry was looked for, except any that an order of spins or orbitals brings, so the crystal may be unstable against one.", "The values with spin–orbit coupling rest on a further run, with no atom moved. All the others leave it out. In our tests on six compounds, our DFT code and VASP differed by 0.01 eV per atom on average in the coupling's effect on the formation energy.", "The hull is built from a list of measured and predicted phases of these elements, in the same method. Most of those were relaxed by a learned potential and then loosely by DFT, which in a few left the potential's cell as it was.", "In our tests the cohesive energies of 22 transition metals missed by 0.4 eV per atom on average, and a compound carries its elements' errors in proportion.", "The states at the Fermi level are averaged over about 0.1 eV.", "A label such as Ir1 counts that element's sites, in the structure's order.", "The formation energy is relative to fcc Sr (ferromagnetic in r²SCAN, unlike the real metal; the moments lower that metal by about 8 meV per Sr atom), fcc Ir, fcc Cu and grey Sn.", "Our list of phases has no other structure of this formula, so none was compared.", "r²SCAN puts grey tin, the reference for Sn, about 0.1 eV per atom too far below white tin, the metal (against the real difference in Mehl et al., arXiv:2010.07168). So a metal's formation energy can be about 0.1 eV too high for each Sn atom, as our fit to measured intermetallics also finds, with a wide scatter. That changes its energy above the hull only where elemental Sn is a competing phase."], "structure": {"cell": {"a": 4.587, "c": 10.653}, "sites": [["Sr", "2g", 0, 0.5, 0.2452], ["Ir", "1a", 0, 0, 0], ["Ir", "2g", 0, 0.5, 0.6292], ["Cu", "1b", 0.5, 0.5, 0], ["Sn", "1c", 0.5, 0.5, 0.5], ["Sn", "1d", 0, 0, 0.5], ["Sn", "2g", 0, 0.5, 0.8763]], "relaxed_in": "r²SCAN", "before_relaxation": {"source": "a calculated one from the Alexandria database", "space_group": "P-4m2", "cell": {"a": 4.649, "c": 10.658}, "sites": [["Sr", "2g", 0, 0.5, 0.2447], ["Ir", "1a", 0, 0, 0], ["Ir", "2g", 0, 0.5, 0.6283], ["Cu", "1b", 0.5, 0.5, 0], ["Sn", "1c", 0.5, 0.5, 0.5], ["Sn", "1d", 0, 0, 0.5], ["Sn", "2g", 0, 0.5, 0.8769]]}}, "values": {"formation_energy_eV_per_atom": -0.459, "energy_above_hull_meV_per_atom": 45, "cohesive_energy_eV_per_atom": 4.65, "band_gap_eV": 0.0, "states_at_fermi_level_per_eV_per_atom": 0.6, "unenhanced_sommerfeld_coefficient_mJ_per_K2_per_mol_of_atoms": 1.41, "density_g_per_cm3": 9.56, "volume_Å3_per_atom": 22.41, "magnetic_order": "none", "formation_energy_with_spin_orbit_eV_per_atom": -0.447, "band_gap_with_spin_orbit_eV": 0.0, "states_at_fermi_level_with_spin_orbit_per_eV_per_atom": 0.6, "dimensions_of_bonding": 3, "is_polar": false, "nearest_neighbours_Å": {"Ir–Sn": 2.63, "Cu–Sn": 2.64, "Sr–Ir": 3.48}, "neighbours": {"Sr": "6 Ir (2 at 3.48 and 4 at 3.51 Å), 2 Cu at 3.48 Å and 8 Sn (4 at 3.49 and 4 at 3.55 Å) [1 more Sn at 3.93 Å]", "Ir1": "4 Sn at 2.64 Å, 4 Cu at 3.24 Å and 4 Sr at 3.48 Å", "Ir2": "5 Sn (1 at 2.63 and 4 at 2.67 Å) and 4 Sr at 3.51 Å", "Cu": "4 Sn at 2.64 Å, 4 Ir at 3.24 Å and 4 Sr at 3.48 Å", "Sn1 and Sn2": "4 Ir at 2.67 Å, 4 Sn at 3.24 Å and 4 Sr at 3.55 Å [distorted cuboctahedron]", "Sn3": "3 Ir (1 at 2.63 and 2 at 2.64 Å), 2 Cu at 2.64 Å and 4 Sr at 3.49 Å [1 more Sr at 3.93 Å]"}, "lowest_mixture_of_other_formulas": [{"formula": "SrIr2Sn2", "space_group": "P4/nmm", "share_of_atoms": 0.5, "formation_energy_eV_per_atom": -0.524, "structure_is_from": "OQMD"}, {"formula": "SrIrSn2", "space_group": "Cmcm", "share_of_atoms": 0.4, "formation_energy_eV_per_atom": -0.606, "structure_is_by_analogy": true}, {"formula": "Cu", "share_of_atoms": 0.1}], "energy_above_that_mixture_meV_per_atom": 45}, "notes_on_the_results": {"notes": ["No lower state came from starting with parallel or opposed spins."]}, "run_times": {"relaxation_and_ground_state": ["The learned potential PET-MAD, first guess at the structure, which DFT may not use (10 atoms): 18 s on 4 vCPUs (AMD EPYC).", "Our DFT code, r²SCAN single point, 8 runs: from 15 s (10 atoms, 144 k-points, light settings) to 64 s (20 atoms, 72 k-points, spin-polarised, light settings) on 4 vCPUs (AMD EPYC), summing to 4.5 min.", "Our DFT code, r²SCAN single point (20 atoms, 72 k-points, spin-polarised, light settings): 24 s on 16 vCPUs (AMD EPYC).", "Our DFT code, r²SCAN relaxation, 2 runs (10 atoms, 5 steps): 13 s (192 k-points) and 19 s (384 k-points) on 16 vCPUs (AMD EPYC).", "Our DFT code, r²SCAN single point with band energies (10 atoms, 196 k-points, bands at 121 k-points): 17 s on 16 vCPUs (AMD EPYC).", "Our DFT code, r²SCAN single point with density of states (10 atoms, 147 k-points, 1,176-point k-mesh for the density of states): 15 s on 16 vCPUs (AMD EPYC).", "Our DFT code, r²SCAN+SOC single point with density of states (10 atoms, 147 k-points, 1,176-point k-mesh for the density of states): 43 s on 16 vCPUs (AMD EPYC).", "Together these used 54 vCPU-minutes."]}}